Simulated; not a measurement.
{"formula": "BaIr2Al9", "space_group": "P6/mmm", "property": "dilute substitutional solute", "of": {"solute": "Pt"}, "method": {"name": "r²SCAN supercell, relaxed in a fixed cell and corrected for its strain", "program": "dft", "known_error": "In pure non-magnetic metals, plain r²SCAN missed 22 measured heats of solution by 0.13 eV on average and up to 0.5, 32 changes of volume by 0.6 Å³ and up to 3.8, with transition metals' the worst, and 18 bindings with a vacancy by 0.07 eV and up to 0.2, and all three heats at saturation were 0.3 to 0.7 eV too high; no compound was checked."}, "notes": ["One atom of Pt took the place of one of Ir or Al or Ba in a supercell of 72 atoms that repeats every 11.5 Å, and the atoms were relaxed in the fixed cell. Each of four unlike sites was calculated.", "Only the kinds of vacancy beside the solute were calculated, and the host's commonest may be another.", "An element's sites are numbered in the order in which the structure lists them.", "The values leave out spin–orbit coupling."], "values": {"replaces": "Ir", "heat_of_solution_from_its_element_eV": -2.83, "chemical_potential_of_the_replaced_atom_for_that_heat_from_its_element_eV": -3.04, "heat_of_solution_at_saturation_eV": 0.08, "change_of_volume_Å3_per_solute_atom": 1.0, "strongest_binding_with_a_neighbouring_vacancy_that_is_not_rare_at_that_chemical_potential_eV": -0.11, "that_vacancy_is_of": "Ir"}, "structure": {"cell": {"a": 8.137, "c": 4.065}, "sites": [["Ba", "1a", 0, 0, 0], ["Ir", "2c", "1/3", "2/3", 0], ["Al", "3f", 0.5, 0, 0], ["Al", "6m", 0.2136, 0.4272, 0.5]], "relaxed_in": "r²SCAN", "starting_structure": "a calculated one from the Open Quantum Materials Database"}, "ground_state": {"method": "r²SCAN", "program": "dft", "energy_above_hull_meV_per_atom": 0, "magnetic_order": "none"}, "notes_on_the_results": {"notes": ["Its heat of solution on Ir is −2.83 eV, counted from fcc Pt (space group Fm-3m), so dissolving it gives off heat. That is for the growth of the host that favours the solute most, with a chemical potential, counted from the element at 0 K, of −3.04 eV for Ir, in equilibrium with solid BaIrAl₉ (structure by analogy). The heat would be −1.14 eV on Al2, 0.18 eV on Al1 and 0.90 eV on Ba, in the growth that favours each. So those differences needn't be site preferences. The Pt prefers the site of Ir to that of Al2 by 2.08 eV where the host is grown poorest in Ir, the site of Ir to that of Al2 by 0.54 eV where it is poorest in Al, and the site of Ir to that of Al2 by 1.88 eV where it is poorest in Ba. At saturation the heat on Ir is 0.08 eV, with chemical potentials, counted from the elements at 0 K, of −2.78 eV for Pt and −2.91 eV for Ir, in equilibrium with solid BaAl₄ from the Materials Project, solid Pt₈Al₂₁ from the Materials Project and solid PtAl₂ from the Materials Project. The higher the heat at saturation, the less dissolves.", "With the Pt on Ir, relaxing moves the nearest atoms: 9 Al by 0.03 Å outwards on average. The Pt stays on the site, and as nearest neighbours has 9 Al at 2.36 to 2.68 Å. By the cell's stress and the host's bulk modulus, each atom of Pt would swell the crystal by 1.0 Å³, or 5% of a mean atom's volume. The Pt has next to no moment.", "On Al2 the Pt would change the volume by −5.3 Å³, and has 8 Al at 2.65 to 3.17 Å and 2 Ir at 3.02 Å. On Al1 it would change the volume by +0.8 Å³, ends 0.85 Å off the site, and has 4 Al at 2.58 Å and 2 Ir at 2.64 Å. On Ba it would change the volume by −3.4 Å³, ends 1.80 Å off the site, and has 3 Al at 2.39 to 2.66 Å.", "Its binding energy with a vacancy of Ir at 4.07 Å is −0.11 eV, so they repel. There the Pt, which is on Ir, hardly moves towards the empty site or away. With other neighbours it is 0.62 eV for Al1 at 2.35 Å and 0.36 eV for Al2 at 2.64 Å. Each is counted from the solute and the vacancy in cells of their own, with every cell corrected for its strain. A lone vacancy takes 0.49 eV on Ir, 2.26 eV on Al2 and 2.45 eV on Al1, in the growth for which the heat of solution is given. A kind that takes over 0.3 eV more than the cheapest is rare, and its binding doesn't count.", "No site between the atoms was calculated. Each cell was relaxed again after the Pt, or a lone vacancy's neighbour, had been pushed 0.3 Å off its place, so that no symmetry could hold it. That lowered the cell's energy by 0.21 eV for the lone Pt on Al1 and 2.69 eV for the lone Pt on Ba, and the results above are for those forms. A lower form may still have been missed. Zero-point motion and the entropy of vibrations are left out."]}, "run_times": {"this_property": ["Choice of a supercell: 2 s on 16 vCPUs (AMD EPYC).", "r²SCAN single point, 3 runs (12 atoms, 750 k-points): 23 to 49 s each on 4 vCPUs (Intel Xeon), summing to 96 s.", "r²SCAN single point, 27 runs: from 31 s (71 atoms, 3×3×3 k-mesh, spin-polarised) to 6.8 min (72 atoms, 5×5×5 k-mesh) on 16 vCPUs, summing to 70 min.", "r²SCAN relaxation in a fixed cell, 32 runs (3×3×3 k-mesh): from 28 s (72 atoms, 4 steps) to 3.9 min (72 atoms, 14 steps) on 16 vCPUs, summing to 54 min.", "Together these used 33 vCPU-hours.", "Its runs, timed or not, include those on the perfect crystal, but not any shared ones behind its elements' energies and its competing phases."]}}